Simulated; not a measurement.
{"formula": "Sr2ScAlSe5", "space_group": "Cmc2_1", "property": "infrared spectrum", "method": {"name": "r²SCAN+rVV10, from the harmonic vibrations at Γ and the Born charges, with the response to a field in r²SCAN", "program": "dft", "known_error": "In our tests of r²SCAN on 200 measured infrared and Raman lines of 41 crystals, half of the frequencies were within 1.6% and nine in ten within 7%, soft ones worst, but no intensity was compared with a measurement."}, "notes": ["By symmetry, the optical modes are 9A2, seen in Raman spectra alone; and 17A1 + 8B1 + 17B2, seen in both Raman and infrared spectra.", "Only a few kinds of bond are examined in naming a mode's motion, so it may also stretch others.", "The lines are at their harmonic, transverse frequencies. Stability away from Γ wasn't calculated. Intensities are areas, averaged over directions and for a mole of the formula as it's written. A relative one has the largest as 100, and is null where symmetry forbids the line. Brackets give the direction of the field that is absorbed. Only the main shares of the kinetic energy are given.", "The remaining notes are on the crystal's structure and ground state.", "The gap in r²SCAN+rVV10 is typically 20 to 30% too narrow, by our tests."], "structure": {"cell": {"a": 4.011, "b": 18.036, "c": 12.73}, "sites": [["Sr", "4a", 0, 0.1182, 0], ["Sr", "4a", 0, 0.1286, 0.362], ["Sc", "4a", 0, 0.2091, 0.6562], ["Al", "4a", 0, 0.4389, 0.2502], ["Se", "4a", 0, 0.0487, 0.6433], ["Se", "4a", 0, 0.2924, 0.0167], ["Se", "4a", 0, 0.311, 0.3075], ["Se", "4a", 0, 0.3525, 0.6781], ["Se", "4a", 0, 0.5011, 0.4104]], "relaxed_in": "r²SCAN+rVV10", "starting_structure": "a calculated one from the Alexandria database"}, "values": {"infrared_active_lines": 42, "strongest_line_cm-1": 179, "its_intensity_km_per_mol": 709, "total_intensity_km_per_mol": 2859, "highest_polar_longitudinal_frequency_cm-1": 431, "lines": [{"frequency_cm-1": 42, "symmetry": "A1 (∥ c)", "relative_intensity": 2, "raman_active": true, "kinetic_energy": "Se 63%, Sr 27%"}, {"frequency_cm-1": 54, "symmetry": "A1 (∥ c)", "relative_intensity": 0, "raman_active": true, "kinetic_energy": "Se 53%, Sr 37%"}, {"frequency_cm-1": 57, "symmetry": "B2 (∥ b)", "relative_intensity": 0, "raman_active": true, "kinetic_energy": "Sr 63%, Se 32%"}, {"frequency_cm-1": 61, "symmetry": "A2", "relative_intensity": null, "raman_active": true, "kinetic_energy": "Se 71%, Sc 16%"}, {"frequency_cm-1": 70, "symmetry": "A2", "relative_intensity": null, "raman_active": true, "kinetic_energy": "Se 52%, Sr 43%"}, {"frequency_cm-1": 70, "symmetry": "B2 (∥ b)", "relative_intensity": 6, "raman_active": true, "kinetic_energy": "Se 70%, Sr 21%"}, {"frequency_cm-1": 75, "symmetry": "B1 (∥ a)", "relative_intensity": 2, "raman_active": true, "kinetic_energy": "Se 65%, Sr 26%"}, {"frequency_cm-1": 76, "symmetry": "A2", "relative_intensity": null, "raman_active": true, "kinetic_energy": "Sr 60%, Se 40%"}, {"frequency_cm-1": 76, "symmetry": "A1 (∥ c)", "relative_intensity": 7, "raman_active": true, "kinetic_energy": "Se 64%, Sr 31%"}, {"frequency_cm-1": 82, "symmetry": "A1 (∥ c)", "relative_intensity": 1, "raman_active": true, "kinetic_energy": "Se 57%, Sr 32%"}, {"frequency_cm-1": 86, "symmetry": "B2 (∥ b)", "relative_intensity": 0, "raman_active": true, "kinetic_energy": "Se 66%, Sr 22%"}, {"frequency_cm-1": 91, "symmetry": "B2 (∥ b)", "relative_intensity": 4, "raman_active": true, "kinetic_energy": "Se 62%, Sr 30%"}, {"frequency_cm-1": 94, "symmetry": "B1 (∥ a)", "relative_intensity": 0, "raman_active": true, "kinetic_energy": "Se 78%"}, {"frequency_cm-1": 99, "symmetry": "B2 (∥ b)", "relative_intensity": 1, "raman_active": true, "kinetic_energy": "Sr 54%, Se 41%"}, {"frequency_cm-1": 101, "symmetry": "A1 (∥ c)", "relative_intensity": 0, "raman_active": true, "kinetic_energy": "Se 47%, Sr 43%"}, {"frequency_cm-1": 101, "symmetry": "B1 (∥ a)", "relative_intensity": 0, "raman_active": true, "kinetic_energy": "Sr 85%, Se 15%"}, {"frequency_cm-1": 106, "symmetry": "A2", "relative_intensity": null, "raman_active": true, "kinetic_energy": "Se 72%"}, {"frequency_cm-1": 113, "symmetry": "A2", "relative_intensity": null, "raman_active": true, "kinetic_energy": "Se 90%"}, {"frequency_cm-1": 113, "symmetry": "A1 (∥ c)", "relative_intensity": 4, "raman_active": true, "kinetic_energy": "Sr 53%, Se 42%"}, {"frequency_cm-1": 113, "symmetry": "B2 (∥ b)", "relative_intensity": 0, "raman_active": true, "kinetic_energy": "Se 58%, Sr 27%"}, {"frequency_cm-1": 120, "symmetry": "B1 (∥ a)", "relative_intensity": 1, "raman_active": true, "kinetic_energy": "Se 97%"}, {"frequency_cm-1": 124, "symmetry": "B2 (∥ b)", "relative_intensity": 0, "raman_active": true, "kinetic_energy": "Se 80%, Sr 18%"}, {"frequency_cm-1": 125, "symmetry": "B1 (∥ a)", "relative_intensity": 4, "raman_active": true, "kinetic_energy": "Se 71%"}, {"frequency_cm-1": 129, "symmetry": "A1 (∥ c)", "relative_intensity": 3, "raman_active": true, "kinetic_energy": "Se 69%, Sr 28%"}, {"frequency_cm-1": 133, "symmetry": "B2 (∥ b)", "relative_intensity": 3, "raman_active": true, "kinetic_energy": "Se 69%, Sr 28%"}, {"frequency_cm-1": 133, "symmetry": "A1 (∥ c)", "relative_intensity": 0, "raman_active": true, "kinetic_energy": "Se 64%, Sr 29%"}, {"frequency_cm-1": 134, "symmetry": "A2", "relative_intensity": null, "raman_active": true, "kinetic_energy": "Se 59%, Sr 39%"}, {"frequency_cm-1": 140, "symmetry": "A1 (∥ c)", "relative_intensity": 4, "raman_active": true, "kinetic_energy": "Se 67%, Sr 31%"}, {"frequency_cm-1": 143, "symmetry": "A2", "relative_intensity": null, "raman_active": true, "kinetic_energy": "Se 57%, Sr 38%"}, {"frequency_cm-1": 144, "symmetry": "B2 (∥ b)", "relative_intensity": 0, "raman_active": true, "kinetic_energy": "Se 70%, Sr 26%"}, {"frequency_cm-1": 146, "symmetry": "B1 (∥ a)", "relative_intensity": 16, "raman_active": true, "kinetic_energy": "Se 55%, Sr 43%"}, {"frequency_cm-1": 153, "symmetry": "B2 (∥ b)", "relative_intensity": 20, "raman_active": true, "kinetic_energy": "Se 75%, Sr 21%"}, {"frequency_cm-1": 158, "symmetry": "A1 (∥ c)", "relative_intensity": 22, "raman_active": true, "kinetic_energy": "Se 61%, Sr 39%"}, {"frequency_cm-1": 162, "symmetry": "A1 (∥ c)", "relative_intensity": 4, "raman_active": true, "kinetic_energy": "Se 90%"}, {"frequency_cm-1": 167, "symmetry": "B2 (∥ b)", "relative_intensity": 10, "raman_active": true, "kinetic_energy": "Se 62%, Sr 35%"}, {"frequency_cm-1": 176, "symmetry": "A1 (∥ c)", "relative_intensity": 0, "raman_active": true, "kinetic_energy": "Se 89%"}, {"frequency_cm-1": 179, "symmetry": "B1 (∥ a)", "relative_intensity": 100, "raman_active": true, "kinetic_energy": "Sc 64%, Se 34%"}, {"frequency_cm-1": 180, "symmetry": "A2", "relative_intensity": null, "raman_active": true, "kinetic_energy": "Sc 64%, Se 35%"}, {"frequency_cm-1": 184, "symmetry": "B2 (∥ b)", "relative_intensity": 0, "raman_active": true, "kinetic_energy": "Se 76%, Sr 23%"}, {"frequency_cm-1": 193, "symmetry": "B2 (∥ b)", "relative_intensity": 2, "raman_active": true, "kinetic_energy": "Se 96%"}, {"frequency_cm-1": 197, "symmetry": "A1 (∥ c)", "relative_intensity": 0, "raman_active": true, "kinetic_energy": "Se 97%"}, {"frequency_cm-1": 240, "symmetry": "A1 (∥ c)", "relative_intensity": 23, "raman_active": true, "kinetic_energy": "Sc 77%, Se 18%"}, {"frequency_cm-1": 243, "symmetry": "B2 (∥ b)", "relative_intensity": 49, "raman_active": true, "kinetic_energy": "Sc 74%, Se 24%"}, {"frequency_cm-1": 245, "symmetry": "A1 (∥ c)", "relative_intensity": 0, "raman_active": true, "kinetic_energy": "Sc 74%, Se 22%"}, {"frequency_cm-1": 254, "symmetry": "B2 (∥ b)", "relative_intensity": 2, "raman_active": true, "kinetic_energy": "Sc 64%, Se 23%"}, {"frequency_cm-1": 308, "symmetry": "A2", "relative_intensity": null, "raman_active": true, "kinetic_energy": "Al 76%, Se 24%", "motion": "stretches Al–Se"}, {"frequency_cm-1": 310, "symmetry": "B1 (∥ a)", "relative_intensity": 46, "raman_active": true, "kinetic_energy": "Al 77%, Se 23%", "motion": "stretches Al–Se"}, {"frequency_cm-1": 335, "symmetry": "A1 (∥ c)", "relative_intensity": 3, "raman_active": true, "kinetic_energy": "Al 75%, Se 20%", "motion": "stretches Al–Se"}, {"frequency_cm-1": 337, "symmetry": "B2 (∥ b)", "relative_intensity": 27, "raman_active": true, "kinetic_energy": "Al 68%, Se 19%", "motion": "stretches Al–Se"}, {"frequency_cm-1": 417, "symmetry": "A1 (∥ c)", "relative_intensity": 29, "raman_active": true, "kinetic_energy": "Al 84%", "motion": "stretches Al–Se"}, {"frequency_cm-1": 429, "symmetry": "B2 (∥ b)", "relative_intensity": 3, "raman_active": true, "kinetic_energy": "Al 83%, Se 16%", "motion": "stretches Al–Se"}]}, "ground_state": {"method": "r²SCAN+rVV10", "program": "dft", "energy_above_hull_meV_per_atom": 7, "magnetic_order": "none"}, "notes_on_the_results": {"notes": ["The Born charges, as means over directions and each element's atoms, are 2.62 for Sr, 3.43 for Sc, 2.39 for Al and −2.21 for Se. A line's dipole needn't follow from the mean Born charges, since their principal values run from 2.47 to 4.48 for Sc, from 1.84 to 2.70 for Al and from −3.33 to −1.35 for Se."]}, "run_times": {"this_property": ["r²SCAN+rVV10 finite-difference Γ-point phonons with their ground state (18 atoms, 40 k-points): 4.2 min on 16 vCPUs (Intel Xeon).", "r²SCAN DFPT permittivity and Born charges with their ground state (18 atoms, 40 k-points, further k-points of its own for the field's response): 33 s on 16 vCPUs (AMD EPYC).", "Together these used 77 vCPU-minutes."]}}